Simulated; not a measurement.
{"formula": "AgTiO(PO4)", "space_group": "Pna2_1", "property": "relaxed structure and formation energy", "method": {"name": "r²SCAN", "program": "dft", "known_error": "On oxides and halides in our tests, it missed measured formation enthalpies by 0.07 eV per atom and volumes by 1% on average. Its competing phases and elements may have used any of our builds. Put on one zero, their energies agreed within 0.13 meV per atom in nine of ten, but about one magnetic run in fifty ended in another state."}, "notes": ["A learned potential took the relaxation's first steps, and DFT finished it. No distortion of lower symmetry was looked for, except any that an order of spins or orbitals brings, so the crystal may be unstable against one.", "The hull is built from a list of measured and predicted phases of these elements, in the same method. Most of those were relaxed by a learned potential and then loosely by DFT, which in a few left the potential's cell as it was.", "In our tests the cohesive energies of 22 transition metals missed by 0.4 eV per atom on average, and a compound carries its elements' errors in proportion.", "A label such as Ag1 counts that element's sites, in the structure's order.", "The formation energy is relative to fcc Ag, ω-Ti (lower in r²SCAN than its usual form), black P (measured enthalpies usually start from red P or else from white P, which lies higher) and O₂ molecules.", "Our list of phases has no other structure of this formula, so none was compared.", "The relaxed crystal is itself among the listed phases, one from the Materials Project.", "r²SCAN puts Cu's and Ag's filled d levels too high, so such a compound's gap is typically 0.8 to 1.5 eV too narrow, and can close."], "values": {"formation_energy_eV_per_atom": -2.366, "energy_above_hull_meV_per_atom": 17, "cohesive_energy_eV_per_atom": 5.51, "band_gap_eV": 2.79, "gap_is_direct": false, "least_direct_gap_eV": 2.84, "density_g_per_cm3": 4.27, "volume_Å3_per_atom": 12.95, "magnetic_order": "none", "dimensions_of_bonding": 3, "is_polar": true, "nearest_neighbours_Å": {"P–O": 1.53, "Ti–O": 1.74, "Ag–O": 2.3}, "neighbours": {"Ag1": "4 O at 2.30 to 2.62 Å [AgO₄, with angles of 71 to 156°; 1 more O at 3.05 Å]", "Ag2": "6 O at 2.45 to 2.93 Å [1 more O at 3.02 Å]", "Ti1": "6 O (5 at 1.74 to 2.02 and 1 at 2.27 Å) [TiO₆ octahedron, uneven bonds, angles 77 to 98°]", "Ti2": "6 O at 1.83 to 2.02 Å [TiO₆ octahedron, uneven bonds, angles 78 to 101°]", "P1 and P2": "4 O at 1.53 to 1.55 Å", "O1, O5, O6, O8 and O9": "1 P at 1.53 to 1.55 Å, 1 Ti at 1.98 to 2.02 Å (P–O–Ti 126 to 135°) and 1 Ag at 2.51 to 2.63 Å", "O2": "1 P at 1.54 Å, 1 Ti at 2.27 Å and 2 Ag at 2.40 and 2.58 Å", "O3 and O4": "1 P at 1.53 to 1.55 Å and 1 Ti at 1.91 to 1.93 Å (P–O–Ti 133 to 137°)", "O7": "2 Ti at 1.74 and 2.02 Å (134° apart) and 1 Ag at 2.45 Å", "O10": "2 Ti at 1.83 and 1.95 Å (130° apart) and 2 Ag at 2.30 and 2.93 Å"}, "shortest_distances_of_other_pairs_Å": {"Ag–Ti": 3.42, "Ti–Ti": 3.43, "Ag–Ag": 3.5}, "lowest_mixture_of_other_formulas": [{"formula": "AgTi2(PO4)3", "space_group": "R-3c", "share_of_atoms": 0.562, "formation_energy_eV_per_atom": -2.579, "structure_is_by_analogy": true}, {"formula": "Ag3PO4", "space_group": "C2/c", "share_of_atoms": 0.25, "formation_energy_eV_per_atom": -1.234, "structure_is_by_analogy": true}, {"formula": "TiO2", "space_group": "I4_1/amd", "share_of_atoms": 0.188, "formation_energy_eV_per_atom": -3.326, "structure_is_from": "the Materials Project"}], "energy_above_that_mixture_meV_per_atom": 17}, "structure": {"cell": {"a": 12.517, "b": 6.296, "c": 10.52}, "sites": [["Ag", "4a", 0.1117, 0.2478, 0], ["Ag", "4a", 0.1575, 0.8189, 0.3162], ["Ti", "4a", 0.1297, 0.5376, 0.6023], ["Ti", "4a", 0.2184, 0.7955, 0.8734], ["P", "4a", 0.026, 0.3469, 0.3313], ["P", "4a", 0.1834, 0.0436, 0.6046], ["O", "4a", 0.0106, 0.4181, 0.1923], ["O", "4a", 0.0332, 0.5414, 0.4202], ["O", "4a", 0.0659, 0.802, 0.8738], ["O", "4a", 0.1078, 0.2337, 0.6077], ["O", "4a", 0.1215, 0.8469, 0.5615], ["O", "4a", 0.1291, 0.2154, 0.3395], ["O", "4a", 0.2021, 0.5621, 0.7432], ["O", "4a", 0.2233, 0.5802, 0.0106], ["O", "4a", 0.2322, 0.0122, 0.7375], ["O", "4a", 0.2487, 0.0056, 0.9886]], "relaxed_in": "r²SCAN", "before_relaxation": {"source": "a calculated one from the Materials Project", "space_group": "Pna2_1", "cell": {"a": 12.514, "b": 6.293, "c": 10.499}, "sites": [["Ag", "4a", 0.1121, 0.2486, 0], ["Ag", "4a", 0.1583, 0.8197, 0.3195], ["Ti", "4a", 0.1293, 0.5387, 0.6046], ["Ti", "4a", 0.2179, 0.7943, 0.8768], ["P", "4a", 0.0265, 0.3468, 0.335], ["P", "4a", 0.1831, 0.0448, 0.6088], ["O", "4a", 0.0111, 0.4181, 0.1962], ["O", "4a", 0.0335, 0.5413, 0.4241], ["O", "4a", 0.065, 0.8019, 0.8779], ["O", "4a", 0.1077, 0.2346, 0.6115], ["O", "4a", 0.1213, 0.8487, 0.5656], ["O", "4a", 0.1293, 0.216, 0.3436], ["O", "4a", 0.2017, 0.5627, 0.7482], ["O", "4a", 0.2233, 0.5815, 0.0156], ["O", "4a", 0.2313, 0.0136, 0.7419], ["O", "4a", 0.2485, 0.0073, 0.9932]]}}, "notes_on_the_results": {"notes": ["Through its 4 O, Ag1 shares an edge with 1 Ti, and corners with 2 Ag (Ag–O–Ag 83 to 103°), 3 Ti and 3 P. Through its 6 O, Ag2 shares a face with 1 Ti, edges with 2 Ti, and corners with 2 Ag (Ag–O–Ag 83 to 103°), 1 Ti and 4 P. Through its 6 O, Ti1 shares a face with 1 Ag, an edge with 1 Ag, and corners with 2 Ag, 2 Ti (Ti–O–Ti 130 to 134°) and 4 P. Through its 6 O, Ti2 shares edges with 2 Ag, and corners with 2 Ag, 2 Ti (Ti–O–Ti 130 to 134°) and 4 P. Through its 4 O, P1 shares corners with 4 Ag and 4 Ti. Through its 4 O, P2 shares corners with 3 Ag and 4 Ti.", "The Ag₃PO₄ in the mixture lies 12 meV per atom below a measured form, which is in space group P-43n (COD 1007043).", "The TiO₂ in the mixture lies 14 meV per atom below its usual form, which is in space group P4_2/mnm (COD 9001681).", "No moments survive from a start with parallel spins.", "The band gap is indirect, from a point near k = (0, 0.43, 0) to Γ. The least direct gap lies at the zone-boundary point k = (0, 0.5, 0.5). Here k is in the reciprocal axes of the conventional cell."]}, "run_times": {"relaxation_and_ground_state": ["The learned potential PET-MAD, first guess at the structure, which DFT may not use (64 atoms): 18 s on 4 vCPUs (Intel Xeon).", "r²SCAN single point, 2 runs (64 atoms): 22 s (54 k-points) and 24 s (12 k-points, spin-polarised) on 16 vCPUs (AMD EPYC).", "r²SCAN relaxation (64 atoms, 12 k-points, 6 steps): 31 s on 16 vCPUs (AMD EPYC).", "r²SCAN single point with band energies, 3 runs (64 atoms, 12 k-points): from 21 s (bands at 17 k-points) to 67 s (bands at 35 k-points) on 16 vCPUs (AMD EPYC), summing to 2.3 min.", "Together these used 58 vCPU-minutes."]}}